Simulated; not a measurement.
{"formula": "TiAuGa", "space_group": "F-43m", "property": "infrared spectrum", "method": {"name": "r²SCAN, from the harmonic vibrations at Γ and the Born charges", "program": "dft", "known_error": "In our tests of r²SCAN on 200 measured infrared and Raman lines of 41 crystals, half of the frequencies were within 1.6% and nine in ten within 7%, soft ones worst, but no intensity was compared with a measurement."}, "notes": ["By symmetry, the optical modes are 2T2, seen in both Raman and infrared spectra.", "The lines are at their harmonic, transverse frequencies. Stability away from Γ wasn't calculated. Intensities are areas, averaged over directions and for a mole of the formula as it's written. A relative one has the largest as 100. Only the main shares of the kinetic energy are given.", "The values leave out spin–orbit coupling.", "The remaining notes are on the crystal's structure and ground state.", "In an intermetallic compound, boride, carbide or silicide of a transition metal, the gap in r²SCAN can be too wide as well as too narrow.", "With spin–orbit coupling a gap in r²SCAN is usually too narrow, so it needn't be nearer the real one than the gap without."], "caution": "The crystal's structure or ground state is in some doubt; see the notes after the results.", "structure": {"cell": {"a": 6.049}, "sites": [["Ti", "4a", 0, 0, 0], ["Au", "4c", 0.25, 0.25, 0.25], ["Ga", "4b", 0.5, 0.5, 0.5]], "relaxed_in": "r²SCAN", "starting_structure": "a calculated one from the Alexandria database"}, "values": {"infrared_active_lines": 2, "strongest_line_cm-1": 229, "its_intensity_km_per_mol": 541, "total_intensity_km_per_mol": 598, "highest_polar_longitudinal_frequency_cm-1": 245, "lines": [{"frequency_cm-1": 180, "symmetry": "T2", "relative_intensity": 10, "raman_active": true, "kinetic_energy": "Ga 77%, Au 21%"}, {"frequency_cm-1": 229, "symmetry": "T2", "relative_intensity": 100, "raman_active": true, "kinetic_energy": "Ti 83%, Au 17%"}]}, "ground_state": {"method": "r²SCAN", "program": "dft", "energy_above_hull_meV_per_atom": 17, "magnetic_order": "none"}, "notes_on_the_results": {"notes": ["The Born charges, as means over directions and each element's atoms, are 2.57 for Ti, −3.36 for Au and 0.79 for Ga. A flat surface's strongest phonon polariton, at which the permittivity is −1, lies at 245 cm⁻¹.", "The remaining notes are on the crystal's structure and ground state.", "The crystal lies 17 meV per atom above another structure of this formula, one from our own calculations in space group P6_3mc."]}, "run_times": {"this_property": ["r²SCAN DFPT Γ-point phonons, permittivity and Born charges with their ground state (3 atoms, 432 k-points, further k-points of its own for the field's response): 24 s on 4 vCPUs (Intel Xeon)."]}}